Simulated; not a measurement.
{"formula": "Sc2NiPd", "space_group": "Fm-3m", "property": "optical response and colour of a metal", "method": {"name": "r²SCAN", "program": "dft", "known_error": "In our tests on 21 metals, its reflectance near 633 nm missed the measured one by 4 percentage points in the median, but by 19 to 28 in copper, TiN and AuAl₂, and in an earlier test by 38 in VN."}, "notes": ["The spectrum is that of independent particles, without local fields or spin–orbit coupling. The free electrons' damping isn't calculated, but taken as 0.1 eV. The transitions between bands are smeared by 0.1 eV, and their lifetimes, which would smooth peaks and dips, are left out.", "A reflectance is a flat surface's at normal incidence, and the colour is that of its mirror reflection in daylight. They and ε are means over polarisations. The film is free-standing and has that mean ε, and the sunlight is AM1.5G. The sphere is far smaller than the wavelength, and a value for a range is a mean over photon energy. The dip is the lowest clear local minimum from 390 to 750 nm, and its place is only rough.", "The lowest plasmon is taken as the first energy at which ε₁ rises through zero with an ε₂ under 2, or under 5 if that zero is sharp. The strongest peak of energy loss can lie far higher. Over 8 eV ε₁ often grazes zero, so the plasmon can be many eV wide, and another zero could have counted. Its energy hasn't been tested against measurement."], "caution": "The crystal's structure or ground state is in some doubt; see the notes after the results.", "values": {"unscreened_plasma_energy_of_free_electrons_eV": 6.53, "lowest_plasmon_eV": 11.54, "interband_onset_eV": null, "reflectance_percent": {"450 nm": 31, "550 nm": 40, "633 nm": 48, "650 nm": 50}, "permittivity_at_633_nm": {"ε1": -3.0, "ε2": 8.1}, "dip_in_reflectance": {"wavelength_nm": 460, "reflectance_percent": 31}, "interband_ε2": {"0.5 eV": 5.7, "0.75 eV": 11, "1 eV": 12, "1.25 eV": 9.5, "1.5 eV": 6.9, "2 eV": 7.5, "3 eV": 8.4, "5 eV": 12}, "plasmonic_quality_−ε1/ε2_at_633_nm": 0.37, "colour_CIELAB": {"L*": 70, "a*": 6, "b*": 12, "C*": 13}, "sunlight_absorbed_by_an_opaque_piece_percent": 39, "daylight_through_a_10_nm_film_percent": 49, "absorption_of_a_small_sphere_in_water_um2_per_um3": {"400 to 700 nm": 25, "700 to 1350 nm": 8.2}, "mean_interband_ε2_from_800_to_2500_nm": 9.7}, "structure": {"cell": {"a": 6.454}, "sites": [["Sc", "8c", 0.25, 0.25, 0.25], ["Ni", "4a", 0, 0, 0], ["Pd", "4b", 0.5, 0.5, 0.5]], "relaxed_in": "r²SCAN", "starting_structure": "a calculated one from the Alexandria database"}, "ground_state": {"method": "r²SCAN", "program": "dft", "energy_above_hull_meV_per_atom": 20, "magnetic_order": "none"}, "notes_on_the_results": {"notes": ["The mean ε₁ first rises through zero at 2.36 eV, but with an ε₂ of 6.7 that is too damped to count as a plasmon. The lowest zero that is sharp, or has little loss, is the plasmon at 11.54 eV.", "Up to 8 eV, the mean ε₂ of the transitions between bands has local peaks of 13 at 0.9 eV, 12 at 3.8 eV and 7.6 at 6.1 eV. It is already over 1 at 0.3 eV, the lowest energy that is looked at, so no onset is given. A clear window, in which it stays under 1 just above the plasmon, is looked for only where the plasmon lies under 5 eV.", "Between 0.5 and 5 eV, a small sphere of it in water absorbs with its most prominent peak at 2.28 eV, where its cross-section for each volume is 31 μm² per μm³ and ε is −0.90 + 6.9i. By 5 eV that cross-section has risen further, to 45. The sphere's plasmon needs ε₁ near −3.5 and a small ε₂.", "The remaining notes are on the crystal's structure and ground state.", "Another structure of this formula, one from Alexandria in space group P4/mmm, lies 19 meV per atom below the crystal."]}, "run_times": {"this_property": ["r²SCAN single point with independent-particle optics (4 atoms, 1,024 k-points, 71 bands, k·p interpolation between the k-points): 32 s on 4 vCPUs (Intel Xeon)."]}}